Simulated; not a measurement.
{"formula": "CaPtSn2", "space_group": "Cmcm", "property": "plasma frequency and Fermi velocity", "method": {"name": "r²SCAN", "program": "The DFT code and BoltzTraP2 26.3.1", "known_error": "In our tests on 28 metals, its plasma frequencies missed the measured ones by 13% in the median and were mostly too high, most of all in the magnets Fe and FeSn, at 1.7 and 2.6 times the measured."}, "notes": ["BoltzTraP2 interpolated the bands from 505 irreducible k-points. The sums over the Fermi surface are at 300 K, without spin–orbit coupling. The plasma frequency is Drude's, unscreened. All electrons are taken to have one mean free path λ, which isn't calculated. Correlations that make electrons heavier are left out."], "caution": "The crystal's structure or ground state is in some doubt; see the notes after the results.", "values": {"plasma_frequency_eV": 4.57, "rms_fermi_velocity_1e5_m_per_s": 8.0, "resistivity_times_mean_free_path_1e-16_ohm_m2": 19.7, "lowest_plasma_frequency_eV": 4.35, "highest_plasma_frequency_eV": 4.93, "resistivity_times_mean_free_path_along_best_axis_1e-16_ohm_m2": 16.2, "resistivity_times_mean_free_path_along_worst_axis_1e-16_ohm_m2": 22.2}, "structure": {"cell": {"a": 4.386, "b": 11.175, "c": 7.549}, "sites": [["Ca", "4c", 0, 0.0697, 0.25], ["Pt", "4c", 0, 0.7959, 0.25], ["Sn", "8f", 0, 0.3574, 0.0441]], "relaxed_in": "r²SCAN", "starting_structure": "a calculated one from the Open Quantum Materials Database"}, "ground_state": {"method": "r²SCAN", "program": "dft", "energy_above_hull_meV_per_atom": 7, "magnetic_order": "none"}, "notes_on_the_results": {"notes": ["The plasma frequency is 4.93 eV along c, 4.40 along a and 4.35 along b, with a root mean square of 4.57. On their own k-mesh, these sums have 0.29 states per eV and atom at the Fermi level.", "The resistivity times λ is 16.2 × 10⁻¹⁶ Ω m² along c, 21.9 along a and 22.2 along b, with a harmonic mean of 19.7.", "The remaining notes are on the crystal's structure and ground state.", "Learned potentials relaxed some other structures of this formula and put them higher, and DFT didn't calculate them, so one may still be lower."]}, "run_times": {"this_property": ["r²SCAN single point with band energies (8 atoms, 240 k-points, bands at 88 k-points): 21 s on 4 vCPUs (AMD EPYC).", "r²SCAN single point with band energies, 4 runs (8 atoms, 240 k-points): from 13 s (bands at 201 k-points) to 16 s (bands at 320 k-points) on 16 vCPUs (AMD EPYC), summing to 59 s.", "BoltzTraP2, band interpolation and Boltzmann transport, 3 runs (8 atoms, 5 bands): from 8 s (505 irreducible k-points) to 10 s (88 irreducible k-points) on 4 vCPUs (AMD EPYC), summing to 27 s.", "Together these used 19 vCPU-minutes."]}}